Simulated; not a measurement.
{"formula": "SrLaCuSeS2", "space_group": "Cmcm", "property": "lattice thermal conductivity", "of": {"temperature_K": 300}, "method": {"name": "harmonic phonons by finite displacements in r²SCAN+rVV10", "program": "Our DFT code for the forces and phonopy 4.13 for the interpolation, with our own scripts for the force constants and sums", "known_error": "In our tests of r²SCAN, 11 of 136 crystals with a measured structure had an imaginary mode, and in 7 crystals whose lowest mode was at 20i to 73i cm⁻¹, VASP's lay within 9 cm⁻¹ of it."}, "notes": ["Wavevectors q are in the reciprocal axes of the conventional cell. After ≡ comes the shortest equivalent one.", "The remaining notes are on the crystal's structure and ground state.", "r²SCAN+rVV10 puts Cu's and Ag's filled d levels too high, so such a compound's gap is typically 0.6 to 1.1 eV too narrow, and can close."], "structure": {"cell": {"a": 4.081, "b": 13.135, "c": 11.086}, "sites": [["Sr", "4c", 0, 0.2392, 0.25], ["La", "4a", 0, 0, 0], ["Cu", "4c", 0, 0.5286, 0.25], ["Se", "4c", 0, 0.9163, 0.25], ["S", "8f", 0, 0.3635, 0.5847]], "relaxed_in": "r²SCAN+rVV10", "starting_structure": "a calculated one from the Open Quantum Materials Database"}, "values": {"conductivity_W_per_m_K": null}, "ground_state": {"method": "r²SCAN+rVV10", "program": "our DFT code", "energy_above_hull_meV_per_atom": 46, "magnetic_order": "none"}, "notes_on_the_results": {"notes": ["No conductivity was calculated, since the Boltzmann equation needs every phonon to be real.", "There are imaginary modes at 1 of the 6 wavevectors that were calculated. The lowest calculated mode is 31i cm⁻¹ at the zone-boundary point q = (1, 0, 0) ≡ (0, 1, 0). It has 44% of its kinetic energy on Sr, 30% on La and 19% on S. Sr moves furthest. So the crystal would distort at 0 K, unless zero-point motion prevents it. Heat can make such a structure stable, which harmonic phonons can't show."]}, "run_times": {"this_property": ["Our DFT code, r²SCAN+rVV10 single point (12 atoms, 96 k-points): 21 s on 4 vCPUs (AMD EPYC).", "Our DFT code, r²SCAN+rVV10 single point, 55 runs: from 13 s (12 atoms, 96 k-points) to 41 s (24 atoms, 48 k-points) on 16 vCPUs, summing to 23 min.", "Our DFT code, r²SCAN DFPT permittivity and Born charges with their ground state (12 atoms, 81 k-points, further k-points of its own for the field's response): 50 s on 16 vCPUs (AMD EPYC).", "phonopy, phonon spectrum and thermal properties from given force constants (12 atoms): 3 s on 4 vCPUs (AMD EPYC).", "phonopy, phonon density of states from given force constants (12 atoms): 2 s on 4 vCPUs (AMD EPYC).", "Together these used 6.5 vCPU-hours."]}}